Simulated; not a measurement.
{"formula": "Ba4Ir6O19", "space_group": "I23", "property": "a calculation that gave no result", "of": {"calculation": "the phonons' Boltzmann equation", "settings": {"functional": "r2SCAN", "temperature": 300, "grain": 100}}, "method": {"name": "the phonons' Boltzmann equation, for the crystal as relaxed in r²SCAN", "program": "dft"}, "notes": ["The remaining notes are on the crystal's structure and ground state.", "Without a U, r²SCAN can turn an insulating oxide or halide with moments into a metal.", "The magnetic orders were compared without spin–orbit coupling, which is strong on Ir, and can change which is lowest.", "r²SCAN can give a metal moments that are too large, or that the real one lacks, and can choose the wrong order."], "caution": "The crystal's structure or ground state is in some doubt; see the notes after the results.", "structure": {"cell": {"a": 9.435}, "sites": [["Ba", "8c", 0.1544, 0.1544, 0.1544], ["Ir", "12e", 0.1597, 0.5, 0], ["O", "2a", 0, 0, 0], ["O", "12d", 0.3634, 0, 0], ["O", "24f", 0.0093, 0.2962, 0.6533]], "relaxed_in": "r²SCAN", "starting_structure": "a guess, made by putting other elements into another crystal's structure, and relaxing or resizing it with learned potentials"}, "ground_state": {"method": "r²SCAN", "program": "dft", "energy_above_hull_meV_per_atom": 0, "magnetic_order": "antiferromagnetic"}, "notes_on_the_results": {"notes": ["The conductivity isn't settled, since in 1 of the first 2 pairs of displaced supercells the electrons settled with other magnetic moments than the crystal's at rest. The supercells have other k-points and another smearing than the ground state, which can change a metal's moments too.", "The remaining notes are on the crystal's structure and ground state.", "Spin–orbit coupling takes the ground state's density of states at the Fermi level from 0.28 to 0.46 per eV per atom.", "By the formula's charges, its Ir has four 5d electrons, and in an octahedron spin–orbit coupling usually leaves such an ion with no moment (J = 0). So the real crystal may well have no moments on Ir, and no order of them. In our tests K₂OsBr₆ and Ba₂YIrO₆ kept their moments even with the coupling, though both are really non-magnetic (Warzanowski et al., doi:10.1103/PhysRevB.108.125120, 2023; and Hammerath et al., arXiv:1707.06027, 2017).", "Spin–orbit coupling takes the ground state's largest spin moment from 0.44 to 0.22 μB."]}, "run_times": {"this_calculation": ["Drawing of randomly displaced supercells: 4 s on 4 vCPUs (Intel Xeon).", "r²SCAN single point, with its SCF unconverged, 4 runs (290 atoms, 2×2×2 k-mesh, spin-polarised): 80 min to 5.4 h each on 32 vCPUs, summing to 14 h.", "r²SCAN single point, out of memory, 2 runs (290 atoms, 2×2×2 k-mesh, spin-polarised): 2 s each on 32 vCPUs (Intel Xeon).", "r²SCAN single point, 2 runs (174 atoms, 12 k-points, spin-polarised): 9.8 to 12 min each on 16 vCPUs (AMD EPYC).", "Together these used 458 vCPU-hours."]}}